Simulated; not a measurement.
{"formula": "EuHg5", "space_group": "Cmmm", "property": "magnetic ground state among collinear orders", "method": {"name": "r²SCAN", "program": "dft", "known_error": "On compounds whose moments are Eu's in our tests, it told rightly whether a magnet has a net moment or is an antiferromagnet in 40 of 65, gave a net moment to 25 of the 51 antiferromagnets, and gave moments to all 6 that have no magnetic order. Its competing phases and elements may have used any of our builds. Put on one zero, their energies agreed within 0.13 meV per atom in nine of ten, but about one magnetic run in fifty ended in another state."}, "notes": ["The moments are spins alone, and a site's is that within a sphere whose radius is about 0.4 of its atom's shortest bond.", "The values with spin–orbit coupling rest on a further run, with no atom moved and the spins started along c. All the others leave it out.", "r²SCAN puts Eu's filled 4f levels too high, which narrows the gap of a compound of divalent Eu or closes it, and its volume can be 5% too small.", "r²SCAN can choose the wrong magnetic order in a metal."], "caution": "Some of these results are doubtful; see the notes after them.", "structure": {"cell": {"a": 4.643, "b": 13.804, "c": 4.846}, "sites": [["Eu", "2a", 0, 0, 0], ["Hg", "2c", 0.5, 0, 0.5], ["Hg", "4i", 0, 0.3292, 0], ["Hg", "4j", 0, 0.1674, 0.5]], "relaxed_in": "r²SCAN", "starting_structure": "a calculated one from the Open Quantum Materials Database"}, "values": {"magnetic_order": "antiferromagnetic", "kind_of_order_is_decided_in_this_method": true, "net_moment_μB_per_formula_unit": 0.0, "site_moments_μB": {"Eu": [6.9, -6.9]}, "with_spin_orbit": {"sizes_of_spin_moments_μB": {"Eu": 6.84}}, "without_it_on_the_same_k_points": {"sizes_of_spin_moments_μB": {"Eu": 6.9}}, "list_of_orders": [{"order": "the ground state's order (spins opposed in all of the Eu–Eu pairs at 4.68 Å, all at 4.86 Å and half at 7.23 Å)", "energy_meV_per_magnetic_atom": -4.4}, {"order": "parallel spins", "energy_meV_per_magnetic_atom": 0}, {"order": "spins opposed in half of the Eu–Eu pairs at 4.68 Å, none at 4.86 Å and 3/4 at 7.23 Å", "energy_meV_per_magnetic_atom": 2.8}, {"order": "spins opposed in none of the Eu–Eu pairs at 4.68 Å, all at 4.86 Å and none at 7.23 Å", "energy_meV_per_magnetic_atom": 3.5}]}, "ground_state": {"method": "r²SCAN", "program": "dft", "energy_above_hull_meV_per_atom": 7}, "notes_on_the_results": {"notes": ["By their coarse meshes of k-points, the list's energies can be several meV off.", "The crystal lies 7 meV per atom above another structure of this formula, one built by analogy with a form of SrHg₅, in space group C2/m.", "Spins are opposed in all of the Eu–Eu pairs at 4.64 Å and in all at 4.85 Å. The spins form alternating (111) layers, 3.3 Å apart.", "This is the lowest state found from seven collinear starts. The list's distances and energies, per Eu, are from rougher runs with fewer k-points, on the structure relaxed from parallel spins. With the two compared states relaxed and with the full k-points, this state lies 6.3 meV per Eu below parallel spins. The list leaves out further states, from +6.6 up.", "By our own fit to the orders' energies, the couplings compete. So a non-collinear order, which this search leaves out, is likely to be lower."]}}